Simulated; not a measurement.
{"formula": "GdN", "space_group": "Fm-3m", "property": "relaxed structure and ground state", "method": {"name": "rVV10", "program": "VASP 6.6.1", "in_general": "The crystal is relaxed with density functional theory in VASP, a plane-wave PAW code, using rVV10, a nonlocal van der Waals functional, with spin. DFT starts from a learned potential's guess (PET-MAD or PET-OMat) where that lies near the starting structure, and from the starting structure too where the guess goes far. A few collinear magnetic orders are tried wherever a moment survives, and the relaxation keeps the starting symmetry unless such an order lowers it. All this is at 0 K, for perfectly ordered crystals, without zero-point energy, spin–orbit coupling or a Hubbard U. VASP gives the energies, forces and stresses, and our own optimiser moves the atoms and the cell, with the stress corrected for the finite cutoff."}, "caution": "Some of these results are doubtful; see the notes after them.", "structure": {"cell": {"a": 5.012}, "sites": [["Gd", "4a", 0, 0, 0], ["N", "4b", 0.5, 0.5, 0.5]], "relaxed_in": "rVV10", "starting_structure": "a measured one from the Crystallography Open Database", "before_relaxation": {"space_group": "Fm-3m", "cell": {"a": 4.999}, "sites": [["Gd", "4a", 0, 0, 0], ["N", "4b", 0.5, 0.5, 0.5]]}}, "values": {"volume_Å3_per_atom": 15.74, "density_g_per_cm3": 9.04, "formation_energy_eV_per_atom": -1.694, "band_gap_eV": 0.0, "magnetic_order": "ferromagnetic", "net_spin_moment_μB_per_formula_unit": 7.0, "largest_atomic_spin_moment_μB": 6.86}, "measured": ["Measured at an unlisted temperature: a = 4.999 Å (Wyckoff, Crystal Structures, volume 1, 1963; COD 9008638). The relaxed volume is 0.8% larger."], "notes_on_the_results": {"notes": ["Relaxed GdN: space group Fm-3m, 2 atoms in the primitive cell, 15.74 Å³ per atom, 9.04 g/cm³", "Neighbours: Gd has 6 N at 2.51 Å and 12 Gd at 3.54 Å [GdN₆ octahedron]. N has 6 Gd at 2.51 Å.", "Formation energy: −1.694 eV per atom, from hcp Gd (space group P6_3/mmc, antiferromagnetic in rVV10, unlike the real metal) and N₂ molecules.", "Magnetism: undecided, since the lowest states are too close to rank with confidence. One has opposed spins and no net moment, and the results here are for another, which is ferromagnetic, with a net moment of 7.00 μB per formula unit (μ₀M = 2.592 T). The pairs that N bridges at over 140° are Gd–N–Gd at 5.01 Å (180°). The moments within atomic spheres, whose radii are about 0.4 of each atom's shortest bond and so grow with it, are Gd 6.86, N −0.08 μB.", "This is the lowest state found from five collinear starts. On the structure relaxed from parallel spins, rougher runs with fewer k-points give the states these energies in meV per Gd, by the share of Gd–Gd pairs that are opposed: parallel, 0; 1/3 at 3.54 Å and 1/3 at 5.01 Å, +3.7; 2/3 at 3.54 Å and none at 5.01 Å, +3.8; 2/3 at 3.54 Å and 1/3 at 5.01 Å, +5.6; half at 3.54 Å and all at 5.01 Å, +6.8. With each relaxed and with the full k-points, the best other state lies 3.0 meV per Gd higher.", "Band gap (rVV10): none, as the valence and conduction bands overlap, by at least 0.48 eV. The density of states at the Fermi level, averaged over about 0.1 eV, is 0.04 per eV per atom. Its spin polarisation is 100%, in favour of the majority spin. It is a half-metal: the minority spin has a gap of 1.09 eV, with the Fermi level 0.88 eV above the gap's lower edge."]}, "run_times": {"this_calculation": ["VASP, rVV10 single point, 8 runs (spin-polarised): from 15 s (2 atoms, 5×5×5 k-mesh, light settings) to 5.7 min (8 atoms, 864 k-points) on 16 vCPUs, summing to 14 min.", "The learned potential PET-OMat, finite-difference Hessian to precondition DFT's relaxation, 5 runs: from 8 s (2 atoms) to 10 s (8 atoms) on 4 vCPUs (Intel Xeon), summing to 42 s.", "VASP, rVV10 relaxation, 5 runs (spin-polarised, 3 steps): from 77 s (2 atoms, 11×11×11 k-mesh) to 13 min (8 atoms, 864 k-points) on 16 vCPUs, summing to 25 min.", "VASP, rVV10 single point with band energies (2 atoms, 3,456 k-points, bands at 536 k-points, spin-polarised): 62 s on 16 vCPUs (AMD EPYC).", "Together these used 11 vCPU-hours."]}}